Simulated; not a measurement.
{"formula": "Tl3PaS4", "space_group": "Cmmm", "property": "Bader charges", "method": {"name": "r²SCAN+rVV10, with Bader's analysis of the density", "program": "our DFT code", "known_error": "In our tests on over 100 crystals, our DFT code's and VASP's mean charges of an element differed by 0.01 e in the median, and by about 0.3 e at most, in perchlorates, where our DFT code's match a calculation with all the electrons."}, "notes": ["Sites are numbered by element in the order of the structure's list, and are given only where an element's atoms differ by 0.05 e or more.", "A Bader charge is not an oxidation state: in a salt it's usually smaller, and in an alloy it also counts how the atoms share the space.", "Our own script averages the atoms' charges, and gives any maximum of the density on a bond between two like atoms of a non-metal or metalloid to those atoms.", "The values leave out spin–orbit coupling.", "The remaining notes are on the crystal's structure and ground state.", "Few compounds of Pa have been made, so a missing competing phase is likelier than usual.", "The ground state's two gaps alone don't show whether spin–orbit coupling has inverted the bands.", "Without spin–orbit coupling, a narrow gap in r²SCAN+rVV10 of a compound of Sb, Te, Hg or Tl can be too wide as well as too narrow.", "With spin–orbit coupling a gap in r²SCAN+rVV10 is usually too narrow, unless the bands are inverted, so it needn't be nearer the real one than the gap without."], "values": {"mean_charges_e": {"Tl": 0.61, "Pa": 2.29, "S": -1.03}, "charges_of_unlike_sites_e": {"Tl1": 0.66, "Tl2": 0.58, "S1": -1.08, "S2": -0.98}, "mean_basin_volumes_Å3": {"Tl": 30.7, "Pa": 19.3, "S": 28.5}}, "structure": {"cell": {"a": 8.913, "b": 12.277, "c": 4.118}, "sites": [["Tl", "2a", 0, 0, 0], ["Tl", "4f", 0.25, 0.25, 0.5], ["Pa", "2b", 0.5, 0, 0], ["S", "4h", 0.2972, 0, 0.5], ["S", "4i", 0, 0.2926, 0]], "relaxed_in": "r²SCAN+rVV10", "starting_structure": "a calculated one from the Open Quantum Materials Database"}, "ground_state": {"method": "r²SCAN+rVV10", "program": "our DFT code", "energy_above_hull_meV_per_atom": 0, "magnetic_order": "none"}, "run_times": {"this_property": ["Our DFT code, r²SCAN+rVV10 single point with Bader charges (8 atoms, 168 k-points): 35 s on 4 vCPUs (Intel Xeon)."]}}